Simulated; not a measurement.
{"formula": "RhAsS", "space_group": "Pca2_1", "property": "second-order optical susceptibility", "method": {"name": "r²SCAN perturbation theory to third order, for the electrons at low frequency with the ions held", "program": "The DFT code for the response for the crystal's structure, with our own scripts for the figures over directions", "known_error": "In our tests on CdTe, ZnGeP₂, GaAs and ZnO, whose gaps in r²SCAN are under 1.5 eV, the largest entries were 1.2, 1.2, 1.35 and 3.2 times those measured with infrared light (ZnO's by Zu et al., arXiv:2304.14532), and a smaller entry was far rougher."}, "notes": ["The response has local fields but no excitons, and keeps r²SCAN's own gap, which is about 1.6 eV on its k-mesh, though a mesh can miss the band edges.", "d is half of χ⁽²⁾, in Voigt's notation with x, y and z along a, b and c. Symmetry, and Kleinman's at low frequency, gives the entries that aren't listed, and all change sign in the inverted crystal.", "A powder's d is Kurtz and Perry's root mean square over orientations, which ignores phase matching. The largest d is a size, without its sign.", "The remaining notes are on the crystal's structure and ground state.", "The gap in r²SCAN is typically 20 to 30% too narrow, by our tests."], "structure": {"cell": {"a": 5.808, "b": 5.818, "c": 5.8}, "sites": [["Rh", "4a", 0.0001, 0.2469, 0], ["As", "4a", 0.1145, 0.6339, 0.1146], ["S", "4a", 0.1133, 0.1366, 0.3875]], "relaxed_in": "r²SCAN", "starting_structure": "a calculated one from the Open Quantum Materials Database"}, "values": {"powder_d_pm_per_V": 9.06, "largest_d_with_pump_and_harmonic_polarised_alike_pm_per_V": 16.2, "light_polarised_for_that_d": "at θ = 54° from z and φ = 90° from x", "d_pm_per_V": {"d32": -13.7, "d31": 4.45, "d33": -1.95}, "refractive_indices_for_light_polarised": {"along a": 4.052, "along b": 4.016, "along c": 4.062}, "miller_ratio_pm_per_V": 0.003}, "ground_state": {"method": "r²SCAN", "program": "dft", "energy_above_hull_meV_per_atom": 0, "magnetic_order": "none"}, "notes_on_the_results": {"notes": ["Miller's ratio is the powder's d over the cube of the mean linear susceptibility. The run bounds its own numerical error at 0.12 pm/V in an entry of d, which leaves out the errors of the cutoff and the PAW data.", "The structure was relaxed with older ones."]}, "run_times": {"this_property": ["r²SCAN DFPT Raman tensors and χ⁽²⁾ with their ground state (12 atoms, 4×4×4 k-mesh, further k-points of its own for the field's response): 6.5 min on 16 vCPUs (Intel Xeon)."]}}